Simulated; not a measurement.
{"formula": "Ca2ErUO6", "space_group": "R3", "property": "effective masses", "method": {"name": "r²SCAN+U without spin–orbit coupling or phonons, as the bare bands' conductivity masses, averaged over each edge's carriers at 300 K", "program": "Our DFT code and BoltzTraP2 26.3.1"}, "notes": ["A carrier's mass is the harmonic mean over directions.", "The distance to the next band is the least at one k-point, among the states within 0.1 eV of the edge.", "A density-of-states mass is that of one band with both spins which would hold as many carriers.", "Real 4f levels, which are left out, can lie within the gap, and then take the place of a band edge.", "The moments are held in their order, which a real crystal may have lost at 300 K. Another order, even of nearly the same energy, can halve or double a heavy mass.", "Values are capped at 50 mₑ. A heavier mass is only rough, and the interpolation's noise can make it far too light.", "These masses can depend strongly on the U, and with the same U two codes differed by a quarter in one of our tests. Real carriers in such a crystal may hop as small polarons, which are left out.", "In reality an actinide's 5f bands are much changed by spin–orbit coupling and by correlation, which are left out, so the figures for any edge that is made of them are only a rough guide.", "Coordinates of k are in the reciprocal axes of the conventional cell.", "The remaining notes are on the crystal's structure and ground state.", "Er is calculated as trivalent, with its 4f electrons held in the core, so their moment and levels are left out. Its PAW file is pslibrary's, regenerated with an added f projector that was set by agreement with VASP.", "The ground state's moments on uranium are the spins alone, without the orbital moments that spin–orbit coupling brings. The real moments on uranium, and their order, may be quite different, or they may vanish.", "The ground state's band edges weren't searched for again with spin–orbit coupling, so its gap with that may be too wide. VASP's runs for spin–orbit coupling didn't start from the ground state's filling of the orbitals, and with a U they may have ended in others.", "In our tests on UO₂, CeO₂ and CeF₃, the gap in r²SCAN+U was about 1 to 3 eV too narrow (against the measured gaps in Chen and Kaltsoyannis, J. Phys. Chem. C 126, 11426, 2022; Lukens et al., Chemical Science, 2023; and Itoh et al., Journal of Luminescence, 2009).", "With spin–orbit coupling a gap in r²SCAN+U is usually too narrow, so it needn't be nearer the real one than the gap without.", "The ground state's values with spin–orbit coupling are our DFT code's without it, plus the changes that VASP finds in r²SCAN+U, since our DFT code can't add it with our PAW files that hold 4f electrons in the core.", "r²SCAN+U can choose the wrong magnetic order, or give one to a crystal that really has none."], "caution": "Some of these results are doubtful; see the notes after them.", "structure": {"cell": {"a": 5.808, "c": 14.891}, "sites": [["Ca", "3a", 0, 0, 0], ["Ca", "3a", 0, 0, 0.4968], ["Er", "3a", 0, 0, 0.219], ["U", "3a", 0, 0, 0.7154], ["O", "9b", 0.0592, 0.3499, 0.7855], ["O", "9b", 0.0642, 0.7006, 0.2886]], "relaxed_in": "r²SCAN+U (U = 1 eV on uranium)", "starting_structure": "a calculated one from the Alexandria database"}, "values": {"electron_mass_mₑ": 6.5, "electron_masses_by_direction_mₑ": {"in the ab plane": 7.0, "along c": 5.8}, "electron_density_of_states_mass_mₑ": 7.2, "effective_density_of_conduction_states_at_300_K_per_cm3": 4.8e+20, "conduction_bottom_at": "near k = (0, 0, 1.19)", "distance_to_the_next_conduction_band_of_its_spin_eV": 0.0, "distance_to_the_conduction_bottom_of_the_other_spin_eV": 0.19, "hole_mass_mₑ": "over 50", "hole_masses_by_direction_mₑ": {"in the ab plane": "over 50", "along c": "over 50"}, "hole_density_of_states_mass_mₑ": 37, "effective_density_of_valence_states_at_300_K_per_cm3": 5.7e+21, "valence_top_at": "near k = (0, 0, 1.19)", "distance_to_the_next_valence_band_of_its_spin_eV": 1.37, "distance_to_the_valence_top_of_the_other_spin_eV": 1.27}, "ground_state": {"method": "r²SCAN+U", "program": "our DFT code", "energy_above_hull_meV_per_atom": 1, "magnetic_order_without_4f_moments": "ferromagnetic", "kind_of_order_is_decided_in_this_method": false}, "notes_on_the_results": {"notes": ["Holes, whose edge lies at a point near k = (0, 0, 1.19): 3400 mₑ in the ab plane and 1500 along c, with a harmonic mean of 2400. Their density-of-states mass, that of one band with both spins which would hold as many carriers as all their valleys do, is 37.2 mₑ. At the edge's own wavevector, the next band of its spin lies 1.51 eV lower. Among the states within 0.1 eV of the edge, that vertical distance falls to about 1.37 eV. The other spin's edge lies about 1.27 eV lower.", "The remaining notes are on the crystal's structure and ground state.", "The magnetic order is undecided, since the lowest states are too close to rank with confidence.", "The gap depends on the order: in r²SCAN+U and on the same k-points, another state, with opposed spins and no net moment, has a gap that is 0.09 eV wider."], "on_the_method": {"known_error": "We have no test on magnets or on bands as narrow as its electrons' and holes', whose masses depend strongly on the functional and the U, and whose real carriers often hop as small polarons."}}, "run_times": {"this_property": ["Our DFT code, r²SCAN+U single point with band energies, 7 runs (10 atoms, 392 k-points, spin-polarised): from 26 s (bands at 38 k-points) to 86 s (bands at 320 k-points) on 16 vCPUs (Intel Xeon), summing to 5.4 min.", "BoltzTraP2, band interpolation and Boltzmann transport (10 atoms, 10 bands, 378 irreducible k-points): 38 s on 4 vCPUs (AMD EPYC).", "Together these used 89 vCPU-minutes."]}}